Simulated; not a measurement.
{"formula": "In2O(PO4)", "space_group": "P-1", "property": "point defect", "of": {"defect": "O vacancy", "site": ["O", "2i", 0.2559, 0.9865, 0.0359]}, "method": {"name": "DD-RSH-CAM supercell at one k-point, with the atoms held where r²SCAN left them after a search in PBEsol, and corrected for its size", "program": "VASP 6.6.1, with our DFT code for the band gap and the permittivities, and pydefect 0.10.1 for the correction", "known_error": "Seven anion vacancies' levels were 0.2 eV from measured ones on average."}, "notes": ["In our tests on nine oxides of Zn, Cd or main-group metals, DD-RSH-CAM's gap was always wider than the measured one, by 0.7 eV on average. So this gap may be too wide, and levels may lie nearer one edge or both than is given.", "The remaining notes are on the crystal's structure and ground state.", "The gap in r²SCAN is typically 20 to 30% too narrow, by our tests."], "caution": "Some of these results are doubtful; see the notes after them.", "structure": {"cell": {"a": 5.259, "b": 6.368, "c": 6.832, "alpha": 107.64, "beta": 109.26, "gamma": 95.76}, "sites": [["In", "2i", 0.0693, 0.2878, 0.0127], ["In", "2i", 0.3332, 0.8689, 0.7297], ["P", "2i", 0.334, 0.3195, 0.6042], ["O", "2i", 0.1014, 0.3064, 0.3896], ["O", "2i", 0.2085, 0.1752, 0.7112], ["O", "2i", 0.2559, 0.9865, 0.0359], ["O", "2i", 0.4216, 0.7674, 0.4375], ["O", "2i", 0.4434, 0.5639, 0.7749]], "relaxed_in": "r²SCAN", "starting_structure": "a measured one from the Crystallography Open Database"}, "values": {"host_band_gap_eV": 4.31, "stable_charges": [2, 0], "further_charges_may_be_stable": true, "transition_levels": [{"charges": "+2/0", "above_valence_band_eV": 2.49, "below_conduction_band_eV": 1.82}]}, "ground_state": {"method": "r²SCAN", "program": "our DFT code", "energy_above_hull_meV_per_atom": 0, "magnetic_order": "none"}, "notes_on_the_results": {"notes": ["Charges from +2 to −2 were calculated, in a supercell of 80 atoms whose images lie 10.5 Å apart. There, at one mean-value k-point, away from Γ, VASP relaxed 13 defect structures with PBEsol, and then, with r²SCAN, the best at each charge that the defect held. A relaxation stops, often at its first step in the second functional, once it is predicted to gain under 4 meV more in the first or 8 meV in the second, and that gain is counted. One that runs out of steps may have up to 50 meV left. The size correction (after Kumagai and Oba) uses a static permittivity of 11.3 to 13.2 by axis. Of three sites it is on the one that is lowest at a charge of 0, by 0.23 and 0.47 eV in PBEsol. Its other charges were started only there, and on another site its levels may differ. Of the five sites that O has, only three were calculated.", "VASP then ran DD-RSH-CAM on three of the defect's structures and on the perfect cell, with the atoms held. Those are the states that were stable in r²SCAN or might become so, and the hybrid hasn't tested any other charge. The valence-band top is the perfect cell's highest level, moved by r²SCAN's step from its k-point to the true top, and the gap of 4.3 eV is DD-RSH-CAM's by our DFT code. DD-RSH-CAM's share of exact exchange falls from 100% at short range to 25% at long range, which is the inverse of the crystal's electronic permittivity, and is half way between at 0.3 Å.", "As the Fermi level rises through the gap, the defect's charge seems to go from +2 to 0. (+2/0) lies 2.49 eV above the valence-band top and 1.82 eV below the conduction-band bottom. It takes more than one electron at once (negative U), and there the charge +1 lies 0.13 eV higher. No negative state was found to be stable in the gap.", "Counting from the valence-band top, the study from r²SCAN's energies, in HSE06's gap of 3.3 eV, has (+2/0) at 1.87 eV. That puts (+2/0) 1.47 eV below HSE06's conduction-band bottom.", "At a charge of 0, its 4 nearest In (at first 2.12 to 2.26 Å away) move by up to 0.3 Å outwards and 0.6 Å inwards. At a charge of +2, its 4 nearest In (at first 2.12 to 2.26 Å away) move about 0.25 Å outwards.", "The study in r²SCAN has these doubts, which the hybrid hasn't tested. A separate search, for the crystal's doping limits, found this defect lower, with a formation energy at the valence-band top of −3.54 eV at a charge of +4, though perhaps on another site. So a stable charge or a level may be missing or wrong here."]}, "run_times": {"this_property": ["Our DFT code, r²SCAN DFPT permittivity and Born charges with their ground state (16 atoms, 80 k-points, further k-points of its own for the field's response): 23 s on 16 vCPUs (AMD EPYC).", "Our DFT code, RPA@r²SCAN dielectric matrix at one q-point with its ground state (16 atoms, 4 k-points, 837 empty bands, 150 eV screening cutoff): 21 s on 16 vCPUs (AMD EPYC).", "Our DFT code, DD-RSH-CAM single point (16 atoms, 48 k-points): 88 s on 16 vCPUs (AMD EPYC).", "Our DFT code, DD-RSH-CAM's screened stand-in single point with band energies (16 atoms, 48 k-points, bands at 2 k-points): 2.3 min on 16 vCPUs (AMD EPYC).", "Our DFT code, r²SCAN single point (16 atoms, 48 k-points): 12 s on 4 vCPUs (AMD EPYC).", "Our DFT code, HSE06 single point with band energies (16 atoms, 48 k-points, bands at 2 k-points): 2.2 min on 16 vCPUs (AMD EPYC).", "Our DFT code, r²SCAN single point with band energies (16 atoms, 120 k-points, bands at 4 k-points): 8 s on 16 vCPUs (AMD EPYC).", "Our DFT code, r²SCAN DFPT Γ-point phonons, permittivity and Born charges with their ground state (16 atoms, 80 k-points, further k-points of its own for the field's response): 50 s on 16 vCPUs (AMD EPYC).", "pydefect, finite-size charge corrections, 13 runs: 2 to 3 s each on 4 vCPUs (AMD EPYC), summing to 32 s.", "Its runs, timed or not, include those on the perfect crystal, and the semilocal search for the defect's structures."]}}